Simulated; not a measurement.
{"formula": "Ce11O20", "space_group": "P-1", "property": "a calculation that gave no result", "of": {"calculation": "relaxation and ground state"}, "method": {"name": "r²SCAN+U (U = 1 eV on Ce)", "program": "dft"}, "structure": {"cell": {"a": 6.732, "b": 6.757, "c": 10.26, "alpha": 96.22, "beta": 90.04, "gamma": 99.8}, "sites": [["Ce", "1a", 0, 0, 0], ["Ce", "2i", 0.1168, 0.5547, 0.1743], ["Ce", "2i", 0.1782, 0.1017, 0.3629], ["Ce", "2i", 0.2718, 0.6402, 0.5252], ["Ce", "2i", 0.3567, 0.1433, 0.7243], ["Ce", "2i", 0.4723, 0.7335, 0.918], ["O", "2i", 0.0387, 0.4425, 0.371], ["O", "2i", 0.0473, 0.1704, 0.7962], ["O", "2i", 0.1473, 0.6514, 0.9581], ["O", "2i", 0.1651, 0.9388, 0.565], ["O", "2i", 0.2114, 0.2364, 0.1508], ["O", "2i", 0.3178, 0.7925, 0.334], ["O", "2i", 0.3535, 0.0352, 0.9274], ["O", "2i", 0.3654, 0.3391, 0.5488], ["O", "2i", 0.4494, 0.8095, 0.7044], ["O", "2i", 0.4762, 0.5918, 0.1255]], "relaxed_in": null, "starting_structure": "a measured one from the Crystallography Open Database"}, "notes_on_the_results": {"notes": ["It was stopped before it finished."]}, "run_times": {"relaxation_and_ground_state": ["The learned potential PET-MAD, first guess at the structure, which DFT may not use (31 atoms): 15 s on 4 vCPUs (AMD EPYC).", "r²SCAN+U single point, with its SCF unconverged, 32 runs (spin-polarised): from 2.5 min (31 atoms, 24 k-points) to 36 min (31 atoms, 64 k-points, light settings) on 16 vCPUs, summing to 8.1 h.", "r²SCAN+U single point, with its SCF unconverged (31 atoms, 216 k-points, spin-polarised): 11 min on 32 vCPUs (AMD EPYC).", "r²SCAN+U single point, 18 runs: from 2.2 min (31 atoms, 64 k-points, light settings) to 57 min (31 atoms, 64 k-points, spin-polarised, light settings) on 16 vCPUs (AMD EPYC), summing to 7.2 h.", "r²SCAN+U single point, 22 runs (spin-polarised): from 14 min (31 atoms, 64 k-points, light settings) to 2.9 h (62 atoms, 32 k-points, light settings) on 32 vCPUs, summing to 22 h.", "r²SCAN+U search for the lowest filling of the orbitals (31 atoms, 8 k-points, spin-polarised, light settings): 7.5 min on 16 vCPUs (AMD EPYC).", "r²SCAN+U relaxation, with its SCF unconverged (31 atoms, 90 k-points, spin-polarised, 4 steps): 26 min on 16 vCPUs (AMD EPYC).", "r²SCAN+U relaxation (31 atoms, 90 k-points, spin-polarised, 10 steps): 1.9 h on 32 vCPUs (AMD EPYC).", "Together these used 1030 vCPU-hours."]}}